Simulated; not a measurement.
{"title": "The residual resistivity of Cu (fcc) with Si on sites of Cu, 5.8 for each 100 of all its sites", "composition, at.%": {"Cu": 94.2, "Si": 5.8}, "the perfect crystal": "Cu (fcc), Fm-3m (225)", "series": ["The residual resistivity of Cu (fcc) with Si on sites of Cu", "The residual resistivity of Cu (fcc) with defects, about 6 for each 100 of all the crystal's sites", "The residual resistivity of metals with Si on sites of the host, about 6 for each 100 of all the crystal's sites"], "method": "The Kubo–Greenwood formula, summed by our own script on the levels and velocities of plane-wave PAW DFT in VASP 6.6.1, in r²SCAN, PBEsol and LDA, all on structures that PBEsol relaxed at 400 eV on 2×2×2 k-points. Each method has one self-consistent run on each cell, on 8 other inequivalent k-points, at 400 eV, with a Gaussian smearing of 0.1 eV and the PBE PAW datasets Si and Cu. The runs have no spin, and no moments were tried. A periodic cell conducts perfectly by itself, so each one's conductivity, as a mean over directions, was summed with an added scattering rate η of 0.1 to 0.5 eV (a Lorentzian's half width), and fitted to 1/(ρ + aη) + cη. The result is the cells' mean ρ, and the extrapolation is our own. The atoms are at rest, so it leaves out phonons, as well as grain boundaries, surfaces, spin–orbit coupling and localisation beyond the cell.", "structures found by": "Three supercells of different shapes each had 208 Cu sites. In each, 12 random Cu atoms were replaced by Si. Each cell was shaken and relaxed on the learned potential PET-MAD, and PBEsol then relaxed its atoms and its cell. The disorder is frozen in, and wasn't annealed. We didn't calculate whether the crystal would hold so much, or would hold it in this form, so a real film may instead have other defects, clusters or a second phase.", "our tests": "We compared about 680 of our results with about 3 defects for each 100 sites, in PBEsol, with the dilute limit by another method and program, which they needn't match exactly. In hosts with ample carriers, about 530 defects with no spin gave a median of 0.99 times that limit, with four fifths between 0.78 and 1.22 times, and all between 0.3 and 2.5. Another 70 weak scatterers, whose limit is under 5 µΩ·cm, gave 0.8 to 2.3 times, and 34 that were run with spin 0.2 to 1.9. In semimetals and other hosts with few carriers, 46 gave 0.1 to 3.3 times. That leaves out the cases that we call unresolved and ten whose guests lay in another place, and no larger amount was compared. The functionals share these errors, so their spread is no bound on them.", "lab check": "This method narrowly passed its lab check on crystals. r²SCAN (or PBEsol, for three with moments) was off by a factor of 1.32 on average, where our limit for passing is 1.35, against the measured residual resistivities of 21 crystals with 2 to 26% of vacancies or solutes. It gave 0.6 to 1.3 times the measured value, but 3.5 times for one nitride whose perfect crystal is unstable. It put in the right order all ten pairs that differ only in amount, and whose measured values differ by over 20%. None had interstitials or exchanged atoms, and none was of NiAl, TiN, Ru, Mo, Rh or Ir.", "results": {"r²SCAN": {"the residual resistivity, in µΩ·cm": 15.5, "the same from each cell alone, µΩ·cm": [17.4, 15.0, 14.1], "the same from η of 0.2 to 0.6 eV, µΩ·cm": 16.4, "the same for the perfect crystal, which should give zero, µΩ·cm": 0.0, "states at the Fermi level, per eV and atom": 0.28, "the perfect crystal's states there": 0.29}, "PBEsol": {"the residual resistivity, in µΩ·cm": 14.6, "the same from each cell alone, µΩ·cm": [16.2, 14.2, 13.5], "the same from η of 0.2 to 0.6 eV, µΩ·cm": 15.5, "the same for the perfect crystal, which should give zero, µΩ·cm": 0.0, "states at the Fermi level, per eV and atom": 0.3, "the perfect crystal's states there": 0.31}, "LDA": {"the residual resistivity, in µΩ·cm": 14.5, "the same from each cell alone, µΩ·cm": [16.1, 14.1, 13.4], "the same from η of 0.2 to 0.6 eV, µΩ·cm": 15.4, "the same for the perfect crystal, which should give zero, µΩ·cm": 0.0, "states at the Fermi level, per eV and atom": 0.29, "the perfect crystal's states there": 0.31}}, "the methods' range, as % of their mean": 7, "the resistivity over the number of defects for each 100 of all the sites, µΩ·cm": {"r²SCAN": 2.7, "PBEsol": 2.5, "LDA": 2.5}, "each element's rough share of the states at the Fermi level within the atoms' spheres, in r²SCAN, %": {"Cu": 96, "Si": 4}, "the relaxed cells, in PBEsol": {"density, g/cm³": 8.99, "the perfect crystal's density, g/cm³": 9.37, "swelling over the perfect crystal with as many sites, % by volume (unsure by 0.5 points or more)": 0.8, "the largest principal strain of any cell against the perfect crystal, at equal volumes, % (unsure by up to 2 points)": 0.2, "rms move of the atoms from their sites, Å": 0.03, "shortest and typical distance from an atom of the first element to the nearest of the second, Å": {"Si–Si": [2.66, 3.32], "Si–Cu": [2.43, 2.47], "Cu–Cu": [2.46, 2.51]}}, "the first cell": {"vectors, Å": [[3.567, -8.907, 8.929], [3.552, -7.122, -10.705], [12.489, 5.356, 0.01]], "atoms, Å": [["Si", 16.04, -10.68, -1.76], ["Si", 8.91, -7.13, -5.34], ["Si", 10.63, -10.62, -0.08], ["Si", 14.27, -7.11, 0.01], ["Si", 12.59, -10.61, 1.85], ["Si", 7.06, -3.67, -7.07], ["Si", 5.34, -8.9, -3.56], ["Si", 14.27, 0.02, -3.6], ["Si", 14.27, 0.01, 0.05], ["Si", 7.12, -1.76, -1.78], ["Si", 7.07, -3.56, 3.52], ["Si", 8.99, -3.56, 5.42], ["Cu", 16.03, -3.56, -8.92], ["Cu", 16.04, -5.34, -7.12], ["Cu", 16.04, -7.12, -5.34], ["Cu", 14.27, -10.68, -3.52], ["Cu", 16.04, -8.91, -3.54], ["Cu", 17.82, -7.14, -3.55], ["Cu", 14.24, -12.45, -1.74], ["Cu", 17.82, -8.9, -1.76], ["Cu", 10.67, -5.32, -8.91], ["Cu", 12.49, -3.55, -8.92], ["Cu", 14.25, -1.77, -8.92], ["Cu", 8.9, -8.9, -7.12], ["Cu", 10.68, -7.1, -7.12], ["Cu", 12.47, -5.33, -7.14], ["Cu", 14.26, -3.55, -7.12], ["Cu", 8.88, -10.71, -5.36], ["Cu", 10.7, -8.94, -5.37], ["Cu", 12.49, -7.1, -5.36], ["Cu", 14.26, -5.33, -5.35], ["Cu", 16.04, -3.55, -5.33], ["Cu", 8.9, -12.47, -3.57], ["Cu", 10.69, -10.68, -3.58], ["Cu", 12.48, -8.9, -3.56], ["Cu", 14.27, -7.11, -3.57], ["Cu", 16.05, -5.33, -3.55], ["Cu", 8.91, -14.24, -1.77], ["Cu", 10.69, -12.46, -1.78], ["Cu", 12.45, -10.68, -1.75], ["Cu", 14.26, -8.9, -1.76], ["Cu", 16.04, -7.09, -1.76], ["Cu", 14.29, -10.7, 0.03], ["Cu", 16.04, -8.89, 0.01], ["Cu", 17.85, -7.11, 0.0], ["Cu", 5.34, -7.12, -8.92], ["Cu", 7.12, -5.36, -8.9], ["Cu", 8.82, -3.49, -8.82], ["Cu", 5.32, -8.91, -7.16], ["Cu", 7.12, -7.16, -7.12], ["Cu", 8.89, -5.36, -7.12], ["Cu", 10.71, -3.55, -7.13], ["Cu", 12.51, -1.77, -7.1], ["Cu", 14.26, 0.02, -7.15], ["Cu", 5.33, -10.68, -5.33], ["Cu", 7.11, -8.91, -5.34], ["Cu", 10.68, -5.33, -5.35], ["Cu", 12.48, -3.56, -5.34], ["Cu", 14.27, -1.77, -5.33], ["Cu", 7.11, -10.68, -3.57], ["Cu", 8.93, -8.9, -3.58], ["Cu", 10.69, -7.12, -3.58], ["Cu", 12.47, -5.35, -3.56], ["Cu", 14.24, -3.58, -3.55], ["Cu", 7.13, -12.47, -1.78], ["Cu", 8.89, -10.68, -1.79], ["Cu", 10.7, -8.88, -1.78], ["Cu", 12.49, -7.12, -1.77], ["Cu", 14.26, -5.34, -1.77], ["Cu", 16.05, -3.55, -1.78], ["Cu", 7.13, -14.25, 0.0], ["Cu", 8.93, -12.46, 0.01], ["Cu", 12.49, -8.91, 0.02], ["Cu", 16.05, -5.33, 0.01], ["Cu", 14.29, -8.86, 1.8], ["Cu", 16.05, -7.1, 1.79], ["Cu", 3.54, -7.13, -7.14], ["Cu", 5.32, -5.37, -7.12], ["Cu", 5.3, -7.13, -5.34], ["Cu", 7.13, -5.36, -5.33], ["Cu", 8.9, -3.52, -5.38], ["Cu", 10.71, -1.76, -5.32], ["Cu", 12.49, 0.02, -5.34], ["Cu", 7.13, -7.14, -3.57], ["Cu", 8.91, -5.35, -3.57], ["Cu", 10.69, -3.55, -3.57], ["Cu", 12.49, -1.75, -3.56], ["Cu", 5.34, -10.67, -1.79], ["Cu", 7.12, -8.9, -1.79], ["Cu", 8.91, -7.12, -1.76], ["Cu", 10.69, -5.34, -1.79], ["Cu", 12.48, -3.55, -1.77], ["Cu", 14.26, -1.75, -1.77], ["Cu", 7.11, -10.68, 0.0], ["Cu", 8.9, -8.9, 0.01], ["Cu", 10.68, -7.09, 0.01], ["Cu", 12.48, -5.33, 0.0], ["Cu", 14.27, -3.54, 0.0], ["Cu", 7.11, -12.46, 1.79], ["Cu", 8.94, -10.7, 1.77], ["Cu", 10.72, -8.91, 1.76], ["Cu", 12.5, -7.09, 1.78], ["Cu", 14.27, -5.34, 1.79], ["Cu", 16.05, -3.55, 1.8], ["Cu", 12.48, -8.88, 3.59], ["Cu", 14.28, -7.11, 3.61], ["Cu", 16.05, -5.33, 3.59], ["Cu", 3.55, -5.34, -5.35], ["Cu", 5.34, -3.55, -5.34], ["Cu", 7.15, -1.79, -5.39], ["Cu", 3.54, -7.12, -3.55], ["Cu", 5.36, -5.32, -3.56], ["Cu", 7.14, -3.55, -3.53], ["Cu", 8.91, -1.77, -3.53], ["Cu", 10.68, 0.02, -3.55], ["Cu", 12.5, 1.79, -3.55], ["Cu", 5.34, -7.13, -1.79], ["Cu", 7.13, -5.37, -1.78], ["Cu", 8.92, -3.56, -1.78], ["Cu", 10.72, -1.77, -1.77], ["Cu", 12.5, 0.02, -1.77], ["Cu", 5.34, -8.9, 0.02], ["Cu", 7.13, -7.13, 0.01], ["Cu", 8.91, -5.33, 0.01], ["Cu", 10.7, -3.56, 0.01], ["Cu", 12.49, -1.76, 0.01], ["Cu", 5.34, -10.68, 1.8], ["Cu", 7.14, -8.91, 1.79], ["Cu", 8.92, -7.11, 1.8], ["Cu", 10.7, -5.33, 1.8], ["Cu", 12.48, -3.55, 1.79], ["Cu", 14.27, -1.77, 1.8], ["Cu", 7.14, -10.68, 3.58], ["Cu", 8.93, -8.92, 3.56], ["Cu", 10.7, -7.11, 3.57], ["Cu", 12.49, -5.34, 3.58], ["Cu", 14.27, -3.56, 3.57], ["Cu", 12.47, -7.1, 5.38], ["Cu", 14.28, -5.34, 5.38], ["Cu", 16.05, -3.55, 5.37], ["Cu", 5.34, -12.46, 3.57], ["Cu", 3.55, -3.56, -3.57], ["Cu", 5.36, -1.77, -3.56], ["Cu", 7.13, 0.0, -3.56], ["Cu", 3.55, -5.34, -1.78], ["Cu", 5.33, -3.55, -1.78], ["Cu", 8.9, 0.01, -1.78], ["Cu", 10.7, 1.79, -1.77], ["Cu", 12.49, 3.57, -1.77], ["Cu", 3.55, -7.11, 0.0], ["Cu", 5.36, -5.35, 0.0], ["Cu", 7.12, -3.55, -0.04], ["Cu", 8.91, -1.77, -0.01], ["Cu", 10.68, 0.01, 0.01], ["Cu", 12.49, 1.78, 0.01], ["Cu", 5.34, -7.12, 1.79], ["Cu", 7.13, -5.33, 1.79], ["Cu", 8.9, -3.56, 1.77], ["Cu", 10.69, -1.78, 1.79], ["Cu", 12.49, 0.01, 1.8], ["Cu", 5.35, -8.9, 3.58], ["Cu", 7.14, -7.14, 3.57], ["Cu", 8.9, -5.29, 3.59], ["Cu", 10.72, -3.56, 3.58], ["Cu", 12.49, -1.77, 3.58], ["Cu", 14.27, 0.01, 3.61], ["Cu", 5.35, -10.66, 5.36], ["Cu", 7.14, -8.9, 5.36], ["Cu", 8.92, -7.14, 5.35], ["Cu", 10.7, -5.33, 5.36], ["Cu", 12.51, -3.56, 5.35], ["Cu", 14.27, -1.78, 5.37], ["Cu", 10.7, -7.1, 7.16], ["Cu", 12.48, -5.33, 7.17], ["Cu", 14.27, -3.56, 7.17], ["Cu", 1.78, -3.58, -1.78], ["Cu", 3.54, -1.77, -1.78], ["Cu", 5.36, 0.01, -1.77], ["Cu", 3.55, -3.57, 0.0], ["Cu", 5.35, -1.78, -0.01], ["Cu", 7.13, 0.0, 0.01], ["Cu", 8.91, 1.77, 0.02], ["Cu", 10.7, 3.57, 0.01], ["Cu", 3.56, -5.35, 1.79], ["Cu", 5.33, -3.56, 1.77], ["Cu", 7.13, -1.79, 1.81], ["Cu", 8.9, 0.0, 1.81], ["Cu", 10.71, 1.78, 1.8], ["Cu", 3.57, -7.13, 3.58], ["Cu", 5.35, -5.35, 3.57], ["Cu", 8.91, -1.82, 3.59], ["Cu", 10.7, -0.01, 3.57], ["Cu", 5.36, -7.12, 5.36], ["Cu", 7.15, -5.31, 5.34], ["Cu", 10.71, -1.79, 5.36], ["Cu", 5.35, -8.89, 7.14], ["Cu", 7.14, -7.11, 7.14], ["Cu", 8.92, -5.33, 7.14], ["Cu", 1.78, -1.76, 0.0], ["Cu", 3.57, 0.02, 0.0], ["Cu", 5.35, 1.81, 0.02], ["Cu", 1.77, -3.57, 1.78], ["Cu", 3.57, -1.78, 1.78], ["Cu", 5.35, 0.0, 1.77], ["Cu", 3.54, -3.56, 3.57], ["Cu", 3.56, -5.35, 5.36], ["Cu", 3.57, -7.13, 7.14], ["Cu", 0.02, 0.0, 0.0]]}, "run_times": ["relaxations with the learned potential PET-MAD, and not DFT, 4 runs (208 atoms): 32 to 42 s each on 4 vCPUs (AMD EPYC).", "PBEsol relaxation, in VASP, 4 runs (208 atoms): 903 to 2,085 s each on 32 vCPUs (AMD EPYC, Intel Xeon).", "r²SCAN single point with optical matrix elements, in VASP, 6 runs (208 atoms): 2,275 to 4,808 s each on 32 vCPUs (AMD EPYC, Intel Xeon).", "PBEsol single point with optical matrix elements, in VASP, 6 runs (208 atoms): 2,152 to 4,522 s each on 32 vCPUs (AMD EPYC, Intel Xeon).", "LDA single point with optical matrix elements, in VASP, 6 runs (208 atoms): 2,284 to 4,478 s each on 32 vCPUs (AMD EPYC, Intel Xeon)."]}